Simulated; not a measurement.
{"formula": "Ca3Th2UN6", "space_group": "C2/m", "property": "band gap", "method": {"name": "HSE06, without phonons or spin–orbit coupling", "program": "dft", "known_error": "In our tests HSE06 left no gap in two magnets that are measured to have one of about 1 eV or more."}, "notes": ["The calculation keeps the crystal's symmetry, so it could miss a gap that needs orbitals or charges to order, or atoms to pair.", "The remaining notes are on the crystal's structure and ground state.", "A partly filled 5f shell has several states in r²SCAN, and a calculation can end in one that is up to 0.1 eV per atom above the lowest, with another gap and another ranking of the magnetic orders. In our tests, r²SCAN's volumes for metals with moments on uranium ran from 4% too small to 7% too large. In our tests against measurement, r²SCAN bound U₂N₃ too strongly, by 0.12 to 0.15 eV per atom, though it had UN's formation energy right.", "r²SCAN can give a metal moments that are too large, or that the real one lacks, and can choose the wrong order."], "caution": "The crystal's structure or ground state is in some doubt; see the notes after the results.", "values": {"band_gap_eV": 0.0}, "structure": {"cell": {"a": 6.236, "b": 10.816, "c": 6.092, "beta": 109.92}, "sites": [["Ca", "2a", 0, 0, 0], ["Ca", "4g", 0, 0.3377, 0], ["Th", "4h", 0, 0.167, 0.5], ["U", "2d", 0, 0.5, 0.5], ["N", "4i", 0.2593, 0, 0.7175], ["N", "8j", 0.2304, 0.3433, 0.7213]], "relaxed_in": "r²SCAN", "starting_structure": "a calculated one from the Alexandria database"}, "ground_state": {"method": "r²SCAN", "program": "dft", "energy_above_hull_meV_per_atom": 37, "band_gap_eV": 0.0, "band_gap_with_spin_orbit_eV": 0.0, "magnetic_order": "antiferromagnetic"}, "notes_on_the_results": {"notes": ["The remaining notes are on the crystal's structure and ground state.", "The ground state's moments on uranium are the spins alone, without the orbital moments that spin–orbit coupling brings. The real moments on uranium, and their order, may be quite different, and in many such metals they vanish.", "The ground state's Fermi level lies about 0.5 eV above a gap of about 0.6 eV, with 2 electrons between them for every 24 atoms. DFT can miss strong correlation in the 5f bands of uranium, so the real states at the Fermi level may be quite different."]}, "run_times": {"this_property": ["HSE06 single point with band energies (24 atoms, 60 k-points, bands at 10 k-points, spin-polarised): 22 min on 32 vCPUs (AMD EPYC).", "PBEsol+U single point, 3 runs (24 atoms, 12 k-points, spin-polarised): 16 to 54 s each on 4 vCPUs, summing to 96 s.", "PBEsol+U search for the lowest filling of the orbitals (24 atoms, 12 k-points, spin-polarised, light settings): 6.8 min on 4 vCPUs (AMD EPYC).", "HSE06 single point, with its SCF unconverged, 2 runs (24 atoms, 60 k-points, spin-polarised): 5.1 to 19 min each on 32 vCPUs (Intel Xeon).", "Together these used 25 vCPU-hours."]}}